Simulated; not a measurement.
{"material": "amorphous La₂Si₂O₇", "defect": "interstitial N", "method": "These results are calculated by density functional theory, in the hybrid HSE06 unless a key names another functional. The film is modelled by 6 periodic cells, with no surface, which were chosen from 8 for a low energy, a wide gap and few dangling bonds. First the learned potential PET-MAD-S 1.6 quenched them from the melt at about 70 K/ps, with springs to keep hot anions from pairing. r²SCAN then aged each by keeping whichever of over 100 local disturbances lowered it, and r²SCAN+rVV10 relaxed it to zero stress. Plain r²SCAN then relaxed its atoms once more. Each site is a random hollow of a cell. The film only relaxes about the defect, and isn't melted or annealed with it, so an impurity that was there during growth may be bonded otherwise. The search can move the defect by a bond or more, and to another place at each charge. Our plane-wave PAW DFT code relaxed each charge at fixed volume and spin, first in r²SCAN (500 eV) from distorted starts and from the neighbouring charges' structures, and then in HSE06 (450 eV) from the best of those, at Γ. Spin–orbit coupling and zero-point motion are left out. Charged cells have Kumagai and Oba's correction, and vertical levels that of Gake et al., both in our own code, with the film's dielectric constants from perturbation theory in r²SCAN, at Γ in one to three of its cells.", "known_error": "In our tests, mostly on vacancies, H and main-group guests in oxides and nitrides, a site's thermodynamic level in HSE06 moved by 0.05 eV in VASP at the same structures (root mean square), by 0.2 in a cell four times as large, and by 0.2 with 60% more starts, which moved a mean of six sites by 0.1. Most hardly moved, and a few by 1 eV or more. Those starts moved HSE06's vertical levels by 0.4 eV, and formation energies in both HSE06 and r²SCAN by 0.2, apart from two sites in Si₃N₄. Where we compared them, HSE06's gaps of such cells lay from about 1.5 eV under measured ones (SiO₂ and AlN) to about 1 over (Nb₂O₅), so whether a level near an edge is in a real film's gap isn't settled.", "check_against_measurements": "In HSE06, eleven vertical levels in amorphous oxides were 0.9 eV from measured absorption, photoemission and detrapping energies (root mean square), which misses our bar of 0.6, though an absorption also has the attraction that these leave out. The error in a change was 1.2 eV, against 2.1 for predicting none. HSE06's thermodynamic levels in two silicate glasses failed against redox potentials in melts: under 80% of pairs were in order, and changes were worse than predicting none. A melt compensates each charge and these cells don't, and the errors follow the defect's charge, by about 1 eV for each unit.", "definitions": "A level is the Fermi level at which two relaxed charges are equal in energy, whatever barrier lies between them. A vertical level keeps the atoms of its first charge, and has no attraction between electron and hole. Each method's edges are its own highest filled and lowest empty levels of the same cell with nothing added. They can be tail states, and they and the film's own traps can lie on the miscoordinated atoms that a fast quench leaves. U is the level at which a charge gains an electron less that at which it loses one. It is given only at sites where every carrier is on or beside the defect, so its mean needn't be the difference of the mean levels. A carrier counts as spread if under about half of it lies in a sphere of 15 atoms' volume. So small a cell can't hold a shallow, hydrogen-like state. A state with no unpaired electron is spin-restricted. Each method has its own state of each charge, which is the lowest that it found, except that one with a spread carrier has to be 0.7 eV lower to count, and one with a carrier trapped elsewhere 0.5 eV. Charges that weren't tried can be lower, as the film itself can trap further carriers. A bond is any contact within 0.45 Å of the covalent radii's sum that no third atom bridges at over 80°. Formation energies have the Fermi level at the method's own valence edge, and exchange atoms with N₂ molecules. They leave out what the glass itself gained, where undoing the defect shows a gain. An atom's spin or share is that in its Voronoi cell.", "charges_tried": ["+1", "0", "−1", "−2", "−3"], "site": "5 of 6", "place_angstrom": [1.03, 6.32, 9.98], "the_host_cells_atoms_by_number_of_bonds_in_r2scan": {"La": {"7": 4, "8": 13, "9": 3}, "O": {"2": 2, "3": 37, "4": 31}, "Si": {"4": 20}}, "structure_before_relaxing_made_from_the_r2scan_host": {"lattice_angstrom": [[11.786, 0.058, 0.11], [0.051, 11.281, -0.24], [0.107, -0.241, 11.636]], "positions_angstrom": {"La1": [4.78, 4.21, 3.66], "La2": [4.64, 8.33, 8.77], "La3": [4.33, 10.48, 3.99], "La4": [0.31, 7.92, 4.21], "La5": [5.18, 3.74, 9.41], "La6": [7.48, 11.22, 8.01], "La7": [5.59, -0.11, 11.48], "La8": [0.71, 4.44, 2.29], "La9": [8.58, 6.7, 8.09], "La10": [9.68, 0.58, 11.57], "La11": [11.52, 8.8, 8.54], "La12": [2.45, 5.19, 6.98], "La13": [11.77, 4.0, 9.86], "La14": [10.41, 7.96, 0.88], "La15": [6.3, 6.34, 0.72], "La16": [2.99, 0.35, 8.51], "La17": [12.07, 11.17, 2.31], "La18": [8.87, 5.41, 3.88], "La19": [8.49, 3.2, 6.7], "La20": [7.99, 10.57, 2.6], "O21": [4.79, 10.36, 1.65], "O22": [6.49, 4.02, 1.76], "O23": [2.78, 7.4, 10.29], "O24": [6.23, 8.9, 3.96], "O25": [8.56, 5.87, 1.37], "O26": [8.06, 9.65, 6.59], "O27": [0.55, 6.13, 5.84], "O28": [2.44, 9.76, 0.33], "O29": [11.92, 0.78, 7.49], "O30": [6.97, 8.13, 9.32], "O31": [4.5, 5.45, 10.89], "O32": [4.48, 1.74, 5.13], "O33": [2.77, 1.44, 0.52], "O34": [9.53, 3.14, 4.54], "O35": [11.97, 8.89, 2.26], "O36": [10.41, 8.49, 6.34], "O37": [2.8, 3.29, 2.46], "O38": [3.59, 2.59, 7.53], "O39": [2.21, 9.66, 9.34], "O40": [0.2, 4.15, 7.41], "O41": [1.77, 1.69, 9.85], "O42": [11.02, 6.5, 8.27], "O43": [6.56, 6.21, 3.85], "O44": [0.2, 0.73, 0.2], "O45": [4.75, 5.94, 8.18], "O46": [3.5, 8.15, 1.96], "O47": [9.35, 1.18, 7.39], "O48": [9.44, 8.17, 9.94], "O49": [12.16, 8.43, 10.85], "O50": [7.64, 8.42, 0.37], "O51": [4.57, 5.13, 5.78], "O52": [6.71, 3.13, 4.75], "O53": [9.6, 1.11, 2.65], "O54": [2.24, 4.91, 9.64], "O55": [4.41, 5.82, 2.05], "O56": [9.76, 5.34, 6.28], "O57": [11.77, 2.39, 3.24], "O58": [9.77, 10.25, 0.97], "O59": [2.67, 7.62, 7.2], "O60": [8.24, 7.52, 5.2], "O61": [10.84, 5.45, 0.23], "O62": [4.05, 9.81, 6.74], "O63": [7.81, 10.37, 10.43], "O64": [10.66, 1.94, 9.59], "O65": [0.79, 3.28, 0.23], "O66": [5.9, 7.36, 6.23], "O67": [2.18, 6.11, 0.66], "O68": [10.77, 6.39, 3.15], "O69": [6.58, 1.52, 6.77], "O70": [6.47, 0.42, 4.32], "O71": [4.89, 1.89, 2.09], "O72": [7.13, 4.95, 10.31], "O73": [6.96, 5.07, 7.14], "O74": [2.68, 8.84, 4.7], "O75": [7.47, 2.58, 9.24], "O76": [2.68, 0.6, 3.01], "O77": [1.42, 9.88, 6.72], "O78": [2.5, 3.5, 5.28], "O79": [9.9, 3.74, 2.1], "O80": [10.26, 10.76, 8.91], "O81": [7.21, 1.38, 1.05], "O82": [5.1, -0.34, 9.29], "O83": [2.03, 6.26, 3.23], "O84": [5.51, 2.39, 11.3], "O85": [0.24, 10.82, 4.57], "O86": [9.04, 3.42, 11.34], "O87": [2.29, 0.83, 6.03], "O88": [9.29, 4.47, 8.9], "O89": [9.38, 9.58, 4.1], "O90": [4.91, 8.66, 11.22], "Si91": [6.12, 2.6, 1.15], "Si92": [6.63, 7.56, 4.73], "Si93": [2.94, 5.83, 10.77], "Si94": [0.93, 11.26, 5.9], "Si95": [3.02, 6.6, 2.03], "Si96": [10.56, 0.88, 8.4], "Si97": [10.17, 2.49, 3.23], "Si98": [5.58, 5.83, 6.78], "Si99": [6.15, 1.7, 5.23], "Si100": [3.16, 2.26, 5.98], "Si101": [2.76, 8.93, 6.3], "Si102": [3.22, 1.8, 2.07], "Si103": [3.91, 9.25, 0.87], "Si104": [1.92, 8.78, 10.65], "Si105": [1.44, 1.59, 11.42], "Si106": [9.08, 8.95, 5.56], "Si107": [8.24, 3.81, 9.94], "Si108": [8.0, 8.72, 10.49], "Si109": [11.24, 5.53, 6.93], "Si110": [9.53, 4.71, 0.82], "N111": [1.03, 6.32, 9.98]}}, "gap_in_hse06_ev": 5.53, "gap_in_r2scan_ev": 4.51, "levels": [{"charges": "+1/0", "above_valence_edge_in_hse06_ev": 2.65, "below_conduction_edge_in_hse06_ev": 2.88, "above_valence_edge_in_r2scan_ev": 2.08}, {"charges": "0/−1", "above_valence_edge_in_hse06_ev": 3.31, "below_conduction_edge_in_hse06_ev": 2.22, "above_valence_edge_in_r2scan_ev": 2.6}, {"charges": "−1/−2", "above_valence_edge_in_hse06_ev": 2.9, "below_conduction_edge_in_hse06_ev": 2.63, "above_valence_edge_in_r2scan_ev": 2.2, "notes_on_hse06": ["Here neither charge is the lowest anywhere in the gap."]}, {"charges": "−2/−3", "above_valence_edge_in_hse06_ev": 2.22, "below_conduction_edge_in_hse06_ev": 3.31, "above_valence_edge_in_r2scan_ev": 1.61}, {"charges": "0/−2", "above_valence_edge_in_hse06_ev": 3.11, "below_conduction_edge_in_hse06_ev": 2.42, "above_valence_edge_in_r2scan_ev": 2.4}, {"charges": "−1/−3", "above_valence_edge_in_hse06_ev": 2.56, "below_conduction_edge_in_hse06_ev": 2.97, "above_valence_edge_in_r2scan_ev": 1.91}, {"charges": "0/−3", "above_valence_edge_in_hse06_ev": 2.81, "below_conduction_edge_in_hse06_ev": 2.72, "above_valence_edge_in_r2scan_ev": 2.14}], "vertical_levels": [{"from_charge": "+1", "to_charge": "0", "above_valence_edge_in_hse06_ev": 4.59, "below_conduction_edge_in_hse06_ev": 0.94}, {"from_charge": "0", "to_charge": "+1", "above_valence_edge_in_hse06_ev": 0.86, "below_conduction_edge_in_hse06_ev": 4.67}, {"from_charge": "0", "to_charge": "−1", "above_valence_edge_in_hse06_ev": 4.7, "below_conduction_edge_in_hse06_ev": 0.83}, {"from_charge": "−1", "to_charge": "0", "above_valence_edge_in_hse06_ev": 1.85, "below_conduction_edge_in_hse06_ev": 3.68}, {"from_charge": "−2", "to_charge": "−3", "above_valence_edge_in_hse06_ev": 3.65, "below_conduction_edge_in_hse06_ev": 1.88}, {"from_charge": "−3", "to_charge": "−2", "above_valence_edge_in_hse06_ev": 0.85, "below_conduction_edge_in_hse06_ev": 4.68}], "u_by_charge_in_hse06_ev": {"0": 0.66, "−1": -0.41, "−2": -0.68}, "gained_by_the_glass_itself_in_hse06_ev": 0.08, "gained_by_the_glass_itself_in_r2scan_ev": 0.08, "states_in_hse06": [{"charge": "+1", "unpaired_electrons": 2, "carriers": "on or beside the defect", "lowest_of_the_charges_tried_at_fermi_levels": "below 2.65 eV", "formation_energy_in_hse06_ev": 0.38, "formation_energy_in_r2scan_ev": 0.82, "correction_included_in_hse06_ev": 0.15, "bonds_of_the_added_N": "O at 1.24, La at 2.67 Å", "new_bonds_between_anions": ["O38–N111 at 1.24 Å"], "atoms_with_most_spin": [{"atom": "N111", "spin": 1.28}, {"atom": "O38", "spin": 0.58, "from_the_added_atom_angstrom": 1.2, "bonds": "N at 1.24, La at 2.53, La at 2.73 Å"}], "unpaired_electrons_tried_in_either_method": [0, 2], "starts": {"HSE06": 1, "r²SCAN": 25}, "largest_force_ev_per_angstrom": 0.037, "relaxed_positions_of_atoms_that_moved_over_0.15_angstrom": {"La1": [4.77, 4.47, 3.76], "La2": [4.66, 8.35, 9.04], "La3": [4.51, 10.06, 4.11], "La4": [0.53, 7.86, 4.15], "La5": [4.1, 3.66, 11.06], "La6": [7.65, 11.06, 7.99], "La7": [5.79, -0.11, 11.48], "La8": [0.68, 4.57, 2.12], "La9": [8.19, 6.47, 8.3], "La11": [11.02, 8.8, 8.34], "La15": [6.44, 6.48, 0.64], "La16": [3.53, 0.47, 8.37], "La17": [12.09, 11.14, 2.15], "La19": [8.13, 3.26, 6.52], "La20": [8.2, 10.87, 3.01], "O21": [4.19, 10.67, 1.86], "O22": [6.56, 3.78, 2.31], "O23": [2.44, 7.78, 10.17], "O24": [6.46, 9.14, 3.14], "O26": [8.5, 8.72, 7.26], "O27": [0.54, 6.22, 5.97], "O28": [2.14, 9.87, 0.35], "O29": [11.33, 0.1, 7.22], "O30": [6.9, 7.64, 10.08], "O31": [4.29, 6.03, 10.48], "O32": [4.18, 1.17, 5.8], "O33": [2.38, 1.28, 1.27], "O34": [9.23, 3.14, 4.4], "O36": [10.62, 8.57, 5.87], "O37": [2.93, 3.55, 2.35], "O38": [4.86, 2.81, 8.8], "O39": [2.47, 10.12, 9.34], "O41": [2.82, 1.52, 10.38], "O42": [10.73, 6.41, 8.29], "O43": [6.73, 6.47, 3.21], "O44": [0.22, 0.91, 0.03], "O45": [5.85, 6.87, 7.76], "O47": [9.2, 1.52, 7.56], "O48": [9.42, 8.03, 10.04], "O49": [11.96, 9.04, 10.53], "O50": [7.98, 8.41, 0.69], "O51": [4.49, 5.66, 5.76], "O52": [6.11, 3.0, 5.13], "O53": [9.91, 1.14, 2.73], "O54": [1.99, 5.2, 9.58], "O55": [4.41, 5.75, 1.62], "O57": [11.81, 2.77, 3.47], "O58": [9.94, 10.36, 1.06], "O59": [2.87, 7.51, 7.41], "O60": [8.41, 7.96, 4.55], "O63": [7.85, 10.17, 10.54], "O64": [11.21, 1.88, 9.34], "O65": [1.23, 3.39, -0.01], "O66": [5.86, 7.85, 5.3], "O67": [2.12, 6.28, 0.49], "O68": [10.91, 6.31, 3.1], "O69": [6.48, 1.33, 7.01], "O70": [6.26, 0.33, 4.56], "O71": [4.78, 1.94, 2.88], "O72": [6.61, 4.22, 10.9], "O73": [7.18, 5.61, 6.01], "O74": [2.81, 8.54, 4.85], "O75": [7.6, 1.7, 10.16], "O76": [2.53, 1.19, 3.79], "O77": [1.38, 9.62, 6.7], "O78": [2.77, 3.38, 5.35], "O80": [9.94, 10.94, 8.97], "O81": [7.09, 1.1, 1.69], "O82": [5.41, -0.57, 9.25], "O83": [2.2, 6.19, 3.08], "O84": [5.28, 2.08, 12.12], "O85": [0.5, 10.56, 4.37], "O86": [9.19, 3.45, 11.18], "O87": [1.78, 0.93, 6.29], "O88": [8.2, 4.09, 8.83], "O89": [8.7, 10.44, 5.27], "O90": [4.76, 9.02, 11.38], "Si91": [6.06, 2.35, 1.87], "Si92": [6.85, 7.85, 4.0], "Si93": [2.7, 6.25, 10.55], "Si94": [0.78, 10.93, 5.88], "Si95": [3.07, 6.62, 1.82], "Si98": [5.81, 6.45, 6.22], "Si99": [5.8, 1.5, 5.56], "Si100": [2.73, 1.81, 5.29], "Si101": [2.81, 8.78, 6.44], "Si102": [3.18, 1.97, 2.49], "Si103": [3.62, 9.5, 0.94], "Si104": [1.75, 9.25, 10.46], "Si105": [1.67, 1.56, 11.54], "Si106": [9.08, 8.97, 5.74], "Si107": [7.77, 3.32, 10.22], "Si108": [8.06, 8.57, 10.76], "N111": [3.9, 3.3, 8.19]}}, {"charge": "0", "unpaired_electrons": 1, "carriers": "on or beside the defect", "lowest_of_the_charges_tried_at_fermi_levels": "above 2.65 eV and below 2.81 eV", "formation_energy_in_hse06_ev": 3.03, "formation_energy_in_r2scan_ev": 2.91, "bonds_of_the_added_N": "O at 1.34, La at 2.45, La at 2.61 Å", "new_bonds_between_anions": ["O38–N111 at 1.34 Å"], "atoms_with_most_spin": [{"atom": "N111", "spin": 0.68}, {"atom": "O38", "spin": 0.24, "from_the_added_atom_angstrom": 1.3, "bonds": "N at 1.34, La at 2.30, La at 2.41 Å"}], "unpaired_electrons_tried_in_either_method": [1, 3], "starts": {"HSE06": 2, "r²SCAN": 26}, "largest_force_ev_per_angstrom": 0.02, "relaxed_positions_of_atoms_that_moved_over_0.15_angstrom": {"La1": [4.78, 4.43, 3.71], "La2": [4.64, 8.31, 9.04], "La3": [4.48, 10.01, 4.07], "La4": [0.52, 7.84, 4.16], "La5": [4.27, 3.57, 10.43], "La6": [7.61, 11.09, 8.06], "La8": [0.7, 4.54, 2.11], "La9": [8.2, 6.48, 8.29], "La11": [11.01, 8.81, 8.33], "La12": [2.52, 5.04, 6.99], "La16": [3.43, 0.44, 8.31], "La17": [12.03, 11.13, 2.14], "La18": [9.0, 5.49, 3.86], "La19": [8.2, 3.21, 6.47], "La20": [8.13, 10.78, 2.83], "O21": [4.21, 10.67, 1.79], "O22": [6.47, 3.86, 2.04], "O23": [2.44, 7.68, 10.21], "O24": [6.41, 9.02, 3.17], "O25": [8.61, 5.82, 1.22], "O26": [8.46, 8.83, 7.19], "O27": [0.6, 6.19, 5.98], "O28": [2.1, 9.86, 0.33], "O29": [11.42, 0.04, 7.29], "O30": [6.88, 7.65, 10.05], "O31": [4.35, 5.99, 10.62], "O32": [4.25, 1.13, 5.74], "O33": [2.34, 1.29, 1.25], "O34": [9.26, 3.1, 4.35], "O36": [10.62, 8.52, 5.89], "O37": [2.87, 3.55, 2.42], "O38": [4.82, 2.39, 8.53], "O39": [2.45, 9.99, 9.33], "O41": [2.68, 1.49, 10.33], "O42": [10.73, 6.42, 8.26], "O43": [6.79, 6.36, 3.26], "O44": [0.18, 0.82, 0.02], "O45": [5.83, 6.76, 7.8], "O46": [3.3, 8.3, 2.04], "O47": [9.26, 1.46, 7.49], "O48": [9.39, 8.04, 10.03], "O49": [11.96, 8.92, 10.53], "O50": [7.92, 8.4, 0.7], "O51": [4.54, 5.51, 5.79], "O52": [6.18, 2.95, 4.99], "O53": [9.82, 1.15, 2.58], "O54": [2.09, 5.09, 9.71], "O55": [4.44, 5.97, 1.86], "O56": [9.84, 5.17, 6.18], "O57": [11.8, 2.64, 3.38], "O58": [9.9, 10.32, 1.02], "O59": [2.92, 7.43, 7.4], "O60": [8.4, 7.88, 4.59], "O63": [7.81, 10.17, 10.57], "O64": [11.19, 1.87, 9.35], "O65": [1.03, 3.32, 0.01], "O66": [5.85, 7.73, 5.34], "O67": [2.13, 6.3, 0.61], "O68": [10.92, 6.31, 3.08], "O69": [6.67, 1.25, 6.8], "O70": [6.23, 0.27, 4.39], "O71": [4.78, 1.98, 2.7], "O72": [6.7, 4.25, 10.69], "O73": [7.23, 5.55, 6.09], "O74": [2.83, 8.47, 4.84], "O75": [7.71, 1.73, 10.03], "O76": [2.6, 1.14, 3.76], "O77": [1.41, 9.55, 6.68], "O78": [2.78, 3.33, 5.28], "O80": [9.93, 10.91, 8.98], "O81": [7.07, 1.16, 1.53], "O82": [5.39, -0.63, 9.27], "O84": [5.24, 2.06, 11.89], "O85": [0.5, 10.52, 4.37], "O86": [9.24, 3.46, 11.17], "O87": [1.83, 0.86, 6.24], "O88": [8.42, 4.1, 8.75], "O89": [8.84, 10.39, 4.99], "O90": [4.69, 8.89, 11.42], "Si91": [6.01, 2.4, 1.63], "Si92": [6.83, 7.75, 4.04], "Si93": [2.75, 6.18, 10.68], "Si94": [0.82, 10.88, 5.87], "Si98": [5.82, 6.33, 6.26], "Si99": [5.87, 1.44, 5.42], "Si100": [2.8, 1.76, 5.27], "Si101": [2.84, 8.7, 6.43], "Si102": [3.16, 1.98, 2.44], "Si103": [3.56, 9.48, 0.96], "Si104": [1.74, 9.15, 10.46], "Si105": [1.59, 1.53, 11.53], "Si107": [7.91, 3.33, 10.11], "Si108": [8.02, 8.57, 10.77], "N111": [3.7, 3.0, 8.11]}}, {"charge": "−1", "unpaired_electrons": 0, "carriers": "on or beside the defect", "formation_energy_in_hse06_ev": 6.34, "formation_energy_in_r2scan_ev": 5.51, "correction_included_in_hse06_ev": 0.1, "bonds_of_the_added_N": "O at 1.47, La at 2.31, La at 2.36 Å", "new_bonds_between_anions": ["O38–N111 at 1.47 Å"], "other_minima": [{"uncorrected_energy_over_this_in_hse06_ev": 2.31, "unpaired_electrons": 0}], "unpaired_electrons_tried_in_either_method": [0, 2], "starts": {"HSE06": 3, "r²SCAN": 30}, "largest_force_ev_per_angstrom": 0.018, "relaxed_positions_of_atoms_that_moved_over_0.15_angstrom": {"La1": [4.77, 4.44, 3.73], "La2": [4.63, 8.34, 9.04], "La3": [4.47, 10.02, 4.1], "La4": [0.54, 7.83, 4.21], "La5": [4.19, 3.53, 10.37], "La6": [7.62, 11.1, 8.08], "La8": [0.71, 4.54, 2.13], "La9": [8.2, 6.48, 8.32], "La11": [11.03, 8.8, 8.34], "La12": [2.61, 4.9, 7.08], "La16": [3.47, 0.57, 8.34], "La17": [12.03, 11.13, 2.17], "La18": [9.01, 5.5, 3.89], "La19": [8.2, 3.21, 6.49], "La20": [8.12, 10.77, 2.82], "O21": [4.21, 10.7, 1.81], "O22": [6.46, 3.88, 2.05], "O23": [2.46, 7.7, 10.24], "O24": [6.4, 9.02, 3.19], "O25": [8.61, 5.82, 1.23], "O26": [8.46, 8.84, 7.2], "O27": [0.61, 6.21, 6.0], "O28": [2.1, 9.89, 0.34], "O29": [11.44, 0.04, 7.31], "O30": [6.89, 7.65, 10.08], "O31": [4.36, 6.01, 10.64], "O32": [4.28, 1.15, 5.76], "O33": [2.28, 1.28, 1.32], "O34": [9.27, 3.11, 4.38], "O36": [10.61, 8.54, 5.9], "O37": [2.86, 3.55, 2.44], "O38": [4.9, 2.39, 8.57], "O39": [2.46, 10.0, 9.31], "O41": [2.71, 1.4, 10.43], "O42": [10.74, 6.43, 8.27], "O43": [6.79, 6.36, 3.29], "O44": [0.16, 0.83, 0.07], "O45": [5.85, 6.77, 7.82], "O46": [3.29, 8.33, 2.05], "O47": [9.29, 1.47, 7.51], "O48": [9.39, 8.05, 10.05], "O49": [11.97, 8.94, 10.53], "O50": [7.93, 8.4, 0.72], "O51": [4.56, 5.52, 5.79], "O52": [6.2, 2.96, 4.99], "O53": [9.81, 1.15, 2.62], "O54": [2.06, 5.13, 9.75], "O55": [4.45, 6.01, 1.9], "O56": [9.86, 5.18, 6.19], "O57": [11.8, 2.64, 3.39], "O58": [9.9, 10.32, 1.05], "O59": [2.97, 7.44, 7.42], "O60": [8.4, 7.9, 4.59], "O63": [7.82, 10.17, 10.61], "O64": [11.21, 1.86, 9.38], "O65": [1.05, 3.31, 0.02], "O66": [5.87, 7.74, 5.36], "O67": [2.13, 6.32, 0.63], "O68": [10.93, 6.3, 3.1], "O69": [6.73, 1.23, 6.77], "O70": [6.23, 0.29, 4.37], "O71": [4.78, 1.99, 2.72], "O72": [6.74, 4.27, 10.71], "O73": [7.24, 5.56, 6.11], "O74": [2.84, 8.47, 4.85], "O75": [7.74, 1.73, 10.05], "O76": [2.63, 1.12, 3.8], "O77": [1.4, 9.52, 6.68], "O78": [2.77, 3.33, 5.25], "O80": [9.94, 10.91, 8.99], "O81": [7.07, 1.18, 1.54], "O82": [5.43, -0.63, 9.26], "O84": [5.24, 2.06, 11.91], "O85": [0.51, 10.54, 4.4], "O86": [9.27, 3.45, 11.18], "O87": [1.85, 0.86, 6.27], "O88": [8.45, 4.09, 8.77], "O89": [8.84, 10.4, 4.99], "O90": [4.69, 8.92, 11.42], "Si91": [6.01, 2.42, 1.64], "Si92": [6.83, 7.76, 4.05], "Si93": [2.76, 6.2, 10.71], "Si94": [0.84, 10.87, 5.9], "Si98": [5.83, 6.35, 6.28], "Si99": [5.89, 1.45, 5.42], "Si100": [2.82, 1.77, 5.29], "Si101": [2.86, 8.7, 6.45], "Si102": [3.15, 1.98, 2.48], "Si103": [3.56, 9.51, 0.97], "Si104": [1.75, 9.18, 10.46], "Si105": [1.59, 1.51, 11.57], "Si107": [7.92, 3.34, 10.13], "Si108": [8.03, 8.57, 10.8], "N111": [3.69, 3.1, 8.15]}}, {"charge": "−2", "unpaired_electrons": 1, "carriers": "on or beside the defect", "formation_energy_in_hse06_ev": 9.24, "formation_energy_in_r2scan_ev": 7.71, "correction_included_in_hse06_ev": 0.31, "bonds_of_the_added_N": "Si at 1.70, La at 2.56, La at 2.67 Å", "atoms_with_most_spin": [{"atom": "N111", "spin": 0.89}], "other_minima": [{"uncorrected_energy_over_this_in_hse06_ev": 2.33, "unpaired_electrons": 1, "carriers": "some trapped elsewhere in the film"}], "unpaired_electrons_tried_in_either_method": [1], "starts": {"HSE06": 3, "r²SCAN": 25}, "largest_force_ev_per_angstrom": 0.016, "relaxed_positions_of_atoms_that_moved_over_0.15_angstrom": {"La4": [0.49, 7.7, 4.07], "La6": [7.54, 10.69, 7.91], "La7": [5.57, 0.06, 11.33], "La9": [8.48, 6.55, 8.33], "La10": [9.59, 0.39, 11.72], "La11": [11.47, 8.75, 8.38], "La13": [11.77, 3.78, 9.83], "La15": [6.41, 6.07, 0.71], "La16": [3.26, 0.55, 8.63], "La17": [12.34, 11.24, 2.48], "La19": [8.38, 3.09, 6.79], "La20": [8.09, 10.63, 2.97], "O22": [6.84, 3.8, 2.45], "O26": [8.77, 8.75, 7.26], "O27": [0.46, 5.96, 5.71], "O28": [2.3, 9.65, 0.49], "O29": [11.66, 1.04, 7.55], "O31": [4.55, 5.68, 10.84], "O32": [4.38, 1.64, 5.3], "O33": [2.65, 1.34, 0.61], "O34": [9.44, 3.02, 4.5], "O35": [11.71, 9.03, 2.38], "O36": [10.87, 8.63, 5.85], "O38": [3.59, 2.86, 7.54], "O39": [2.36, 9.81, 9.46], "O41": [1.54, 1.54, 9.87], "O42": [10.92, 6.55, 8.1], "O43": [6.73, 6.27, 3.82], "O44": [0.11, 0.64, 0.36], "O45": [4.7, 6.16, 8.04], "O46": [3.75, 8.05, 1.84], "O47": [9.1, 1.1, 7.68], "O48": [9.34, 8.04, 10.16], "O49": [12.09, 8.59, 10.76], "O50": [7.3, 8.24, 0.33], "O51": [4.57, 5.47, 5.64], "O52": [6.57, 3.08, 5.17], "O54": [4.54, 1.67, 10.06], "O55": [4.54, 5.66, 2.05], "O56": [9.68, 5.2, 6.26], "O58": [9.35, 10.02, 1.11], "O59": [2.26, 7.79, 7.1], "O60": [8.52, 7.75, 4.81], "O62": [3.92, 9.87, 6.69], "O64": [10.48, 1.8, 9.85], "O66": [6.27, 7.4, 6.21], "O68": [10.92, 6.2, 3.05], "O69": [6.54, 1.09, 6.82], "O70": [6.31, 0.54, 4.2], "O71": [4.93, 1.98, 1.85], "O72": [7.41, 5.21, 10.15], "O74": [2.47, 9.09, 4.68], "O75": [7.37, 2.72, 9.25], "O76": [2.81, 0.71, 3.1], "O77": [1.28, 10.16, 6.8], "O78": [2.63, 3.64, 5.23], "O82": [5.36, -0.69, 9.1], "O83": [2.23, 6.24, 3.2], "O84": [6.08, 3.4, 11.69], "O85": [0.15, 11.26, 4.64], "O87": [2.13, 1.12, 6.26], "O88": [9.42, 4.27, 8.88], "O89": [8.83, 10.3, 5.1], "O90": [4.75, 8.99, 11.09], "Si91": [6.36, 2.76, 1.33], "Si92": [6.84, 7.63, 4.65], "Si94": [0.78, 11.55, 6.03], "Si95": [3.21, 6.52, 1.98], "Si96": [10.41, 0.84, 8.57], "Si99": [6.04, 1.59, 5.4], "Si100": [3.13, 2.4, 6.06], "Si101": [2.53, 9.15, 6.3], "Si105": [1.33, 1.47, 11.46], "Si106": [9.31, 8.92, 5.74], "Si108": [7.85, 8.64, 10.56], "N111": [2.21, 4.97, 9.57]}}, {"charge": "−3", "unpaired_electrons": 0, "lowest_of_the_charges_tried_at_fermi_levels": "above 2.81 eV", "formation_energy_in_hse06_ev": 11.46, "formation_energy_in_r2scan_ev": 9.33, "correction_included_in_hse06_ev": 0.84, "bonds_of_the_added_N": "Si at 1.65, La at 2.45, La at 2.49, La at 2.85 Å", "unpaired_electrons_tried_in_either_method": [0], "starts": {"HSE06": 2, "r²SCAN": 15}, "largest_force_ev_per_angstrom": 0.023, "relaxed_positions_of_atoms_that_moved_over_0.15_angstrom": {"La1": [4.76, 4.17, 3.81], "La4": [0.5, 7.66, 4.08], "La5": [5.01, 3.75, 9.57], "La6": [7.54, 10.69, 7.93], "La7": [5.56, 0.05, 11.36], "La9": [8.5, 6.56, 8.33], "La10": [9.59, 0.44, 11.7], "La12": [2.49, 5.3, 7.07], "La13": [11.95, 3.83, 9.84], "La15": [6.37, 6.12, 0.7], "La16": [3.27, 0.51, 8.65], "La17": [12.31, 11.22, 2.47], "La19": [8.37, 3.11, 6.82], "La20": [8.08, 10.62, 2.92], "O22": [6.81, 3.77, 2.49], "O26": [8.76, 8.77, 7.23], "O27": [0.53, 5.98, 5.76], "O28": [2.29, 9.62, 0.51], "O29": [11.66, 1.01, 7.54], "O31": [4.56, 5.81, 10.85], "O32": [4.39, 1.6, 5.29], "O33": [2.61, 1.3, 0.64], "O34": [9.4, 3.01, 4.5], "O35": [11.7, 9.01, 2.39], "O36": [10.87, 8.61, 5.85], "O38": [3.65, 2.77, 7.56], "O39": [2.32, 9.81, 9.48], "O41": [1.55, 1.49, 9.89], "O42": [10.94, 6.55, 8.11], "O43": [6.7, 6.32, 3.76], "O44": [0.09, 0.58, 0.35], "O45": [4.82, 6.16, 8.04], "O46": [3.79, 7.96, 1.75], "O47": [9.11, 1.12, 7.73], "O48": [9.36, 8.07, 10.16], "O49": [12.09, 8.56, 10.78], "O50": [7.33, 8.28, 0.34], "O51": [4.57, 5.5, 5.64], "O52": [6.54, 3.1, 5.21], "O54": [4.51, 1.63, 10.13], "O55": [4.5, 5.57, 2.01], "O58": [9.39, 10.05, 1.09], "O59": [2.35, 7.79, 7.16], "O60": [8.51, 7.75, 4.8], "O62": [3.93, 9.89, 6.68], "O64": [10.54, 1.83, 9.85], "O65": [0.72, 3.13, 0.27], "O66": [6.2, 7.5, 6.13], "O68": [10.9, 6.17, 3.09], "O69": [6.57, 1.04, 6.78], "O70": [6.33, 0.57, 4.16], "O71": [4.9, 1.96, 1.86], "O72": [7.4, 5.27, 10.17], "O73": [6.99, 5.16, 6.99], "O74": [2.51, 9.04, 4.69], "O75": [7.29, 2.8, 9.2], "O76": [2.79, 0.68, 3.12], "O77": [1.29, 10.12, 6.79], "O78": [2.67, 3.62, 5.28], "O82": [5.36, -0.7, 9.11], "O83": [2.2, 6.22, 3.12], "O84": [6.04, 3.43, 11.72], "O85": [0.17, 11.23, 4.64], "O87": [2.14, 1.09, 6.26], "O88": [9.38, 4.29, 8.87], "O89": [8.87, 10.3, 5.04], "O90": [4.75, 9.02, 11.09], "Si91": [6.33, 2.76, 1.35], "Si92": [6.83, 7.67, 4.6], "Si94": [0.79, 11.52, 6.04], "Si95": [3.18, 6.45, 1.88], "Si96": [10.44, 0.86, 8.59], "Si98": [5.67, 6.01, 6.67], "Si99": [6.06, 1.59, 5.38], "Si101": [2.57, 9.13, 6.31], "Si105": [1.31, 1.42, 11.47], "Si106": [9.31, 8.92, 5.71], "N111": [2.37, 4.83, 9.51]}}]}